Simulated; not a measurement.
{"series": "The coherent twin boundary on (1 1 1) in fcc Cu, by biaxial strain", "what_changes": "the biaxial strain", "about": "These values are gathered from the members' own records, and the series may have further members that aren't given here. A pair of members is compared in the methods that have both. The methods disagree on it if two put it in opposite orders, each by more than any stated margin, and it's otherwise too close to tell if one is within that margin. Signs are counted likewise. A percentage is null where the mean size is within the margin. Agreement between methods doesn't show that they're right.", "quantities": [{"quantity": "the fault's energy, in mJ/m²", "methods_and_checks": [{"for": ["−2% of biaxial strain", "+2% of biaxial strain"], "about": "r²SCAN relaxed a member in the DFT code, with plane waves and PAW, and any other functional is a single point on that structure, scaled to its own volume but for HSE06 and TASK. The strain lies in the fault's plane, and the crystal is free along the normal. Against measured intrinsic faults in eight fcc metals, three of them from compilations, the median error was 7% (11 mJ/m²) in r²SCAN, 9% in PBEsol and 21% in RPBE. Other stackings weren't checked, nor any hcp metal but Co. The effect of strain or of carriers hasn't been checked against measurements."}, {"for": ["none"], "about": "r²SCAN relaxed a member in the DFT code, with plane waves and PAW, and any other functional is a single point on that structure, scaled to its own volume but for HSE06 and TASK. Against measured intrinsic faults in eight fcc metals, three of them from compilations, the median error was 7% (11 mJ/m²) in r²SCAN, 9% in PBEsol and 21% in RPBE. Other stackings weren't checked, nor any hcp metal but Co."}], "members": [{"member": "−2% of biaxial strain", "r2SCAN": 21.2, "PBEsol": 18.9, "RPBE": 17.5, "LDA": 19.5}, {"member": "none", "r2SCAN": 24.3, "PBEsol": 22.5, "RPBE": 19.8, "LDA": 23.8}, {"member": "+2% of biaxial strain", "r2SCAN": 27.5, "PBEsol": 26.6, "RPBE": 22.0, "LDA": 28.7}], "agreement": {"margin": 2.0, "all methods": {"on_each_member's_sign": {"agree": 3, "disagree": 0}, "on_each_pair's_order": {"agree": 3, "disagree": 0}}, "PBEsol against r2SCAN": {"on_each_member's_sign": {"agree": 3, "disagree": 0}, "on_each_pair's_order": {"agree": 3, "disagree": 0}, "mean_difference": -1.67, "mean_absolute_difference_as_percent_of_the_mean_size": 6.8, "mean_absolute_difference_in_changes_between_members_as_percent_of_their_mean_size": 22.2}, "RPBE against r2SCAN": {"on_each_member's_sign": {"agree": 3, "disagree": 0}, "on_each_pair's_order": {"agree": 3, "disagree": 0}, "mean_difference": -4.57, "mean_absolute_difference_as_percent_of_the_mean_size": 18.8, "mean_absolute_difference_in_changes_between_members_as_percent_of_their_mean_size": 28.6}, "LDA against r2SCAN": {"on_each_member's_sign": {"agree": 3, "disagree": 0}, "on_each_pair's_order": {"agree": 3, "disagree": 0}, "mean_difference": -0.333, "mean_absolute_difference_as_percent_of_the_mean_size": 4.7, "mean_absolute_difference_in_changes_between_members_as_percent_of_their_mean_size": 46.0}}}]}